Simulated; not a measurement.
{"formula": "FeSO4", "space_group": "Cmcm", "property": "orbital make-up of the electronic states", "method": {"name": "r²SCAN+U (U = 2.5 eV on Fe), with Löwdin's projections of the states", "program": "our DFT code", "known_error": "In our tests on eleven compounds of Cr to Ni, VASP's U, which acts on other orbitals than our DFT code's, gave the d states 1 to 9 points more of the valence edge, in one made the lowest empty state another band's, and moved the d states' centre up by up to 0.4 eV and the anion's p down by up to 0.6 in the five where those were compared, while another choice of orbitals often changes a share by 10 to 60% of itself."}, "notes": ["Our DFT code projects the states on free atoms' orbitals, made orthogonal by Löwdin's method, and our own script averages over energy, so counts and shares are approximate.", "A shell's centre is the mean energy of the middle 80% of its filled states, over all its element's atoms, and its marks are the means around their 10% and 90% points. Its count includes its share of the bonds, so a formally empty shell has one too.", "What a shell has below the lowest energy that is counted, as in the 2s bands of N, O and F, is left out, so its count can be short.", "Energies are from the valence-band top, and states are counted down to −12 eV. A shell may have gaps between its marks, so its centre is a mean and needn't be a level. Weight in a distant band can pull a mark far out, and the centre too.", "The U lowers the filled states of the shell that it acts on and raises the empty ones, so these figures depend on its size.", "The shares of the highest filled and the lowest empty state are means over any states that are degenerate with them. Those within 0.3 eV can differ, since a flatter band nearby can outweigh that state.", "The rest of the states lies in shells that aren't named, such as most elements' outer s, or in no orbital, as between the atoms. Most metals' empty p shells aren't projected on, so their neighbours' counts and shares take in part of that weight.", "The remaining notes are on the crystal's structure and ground state.", "A crystal with this formula and space group has been made, but this one began from another, predicted structure, and needn't have the same arrangement of atoms.", "In our tests on oxides, the gap in r²SCAN with a U missed measured ones by 0.5 eV on average, and was about as often too wide as too narrow.", "r²SCAN+U can choose the wrong magnetic order, or give one to a crystal that really has none."], "caution": "The crystal's structure or ground state is in some doubt; see the notes after the results.", "structure": {"cell": {"a": 6.551, "b": 6.965, "c": 6.265}, "sites": [["Fe", "4c", 0, 0.1041, 0.25], ["S", "4c", 0, 0.6811, 0.25], ["O", "8f", 0, 0.1847, 0.5639], ["O", "8g", 0.1816, 0.5594, 0.25]], "relaxed_in": "r²SCAN+U (U = 2.5 eV on Fe)", "starting_structure": "a calculated one from the Alexandria database"}, "values": {"filled_shells": {"Fe 3d": {"electrons_per_atom": 6.2, "centre_eV": -3.26, "lower_mark_eV": -6.1, "upper_mark_eV": -0.3}, "S 3p": {"electrons_per_atom": 1.2, "centre_eV": -7.77, "lower_mark_eV": -8.8, "upper_mark_eV": -4.5}, "O 2p": {"electrons_per_atom": 5.0, "centre_eV": -4.56, "lower_mark_eV": -8.8, "upper_mark_eV": -1.8}}, "shares_within_0.3_eV_of_the_valence_band_top_percent": {"Fe 3d": 92, "O 2p": 6, "the rest": 1}, "shares_within_0.3_eV_of_the_conduction_band_bottom_percent": {"Fe 3d": 90, "O 2p": 3, "S 3p": 1, "the rest": 6}, "shares_of_the_highest_filled_state_percent": {"Fe 3d": 90, "O 2p": 9, "the rest": 1}, "shares_of_the_lowest_empty_state_percent": {"Fe 3d": 85, "O 2p": 2, "S 3p": 1, "the rest": 12}}, "ground_state": {"method": "r²SCAN+U", "program": "our DFT code", "energy_above_hull_meV_per_atom": 45, "magnetic_order": "antiferromagnetic"}, "notes_on_the_results": {"notes": ["The remaining notes are on the crystal's structure and ground state.", "The crystal lies 45 meV per atom above another structure of this formula, one from the Materials Project in space group Cmcm too but with its atoms arranged differently.", "The electrons with a U may settle in several states, and this is the lowest that a search found in this cell."]}, "run_times": {"this_property": ["Our DFT code, r²SCAN+U single point with density of states (24 atoms, 96 k-points, 768-point k-mesh for the density of states, spin-polarised): 6.0 min on 16 vCPUs (Intel Xeon)."]}}